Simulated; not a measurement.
{"formula": "Y4Zr", "space_group": "I4/m", "property": "electric field gradients and quadrupole couplings", "method": {"name": "r²SCAN", "program": "dft", "known_error": "These runs use the DFT code's usual PAW data, as the ground state did."}, "notes": ["The gradients are for atoms at rest. Vzz is the tensor's principal value of largest size. A coupling is the size of eQVzz/h, for the isotope's tabulated quadrupole moment Q (Stone, IAEA, INDC(NDS)-0833, 2021)."], "caution": "Some of these results are doubtful; see the notes after them.", "structure": {"cell": {"a": 7.855, "c": 4.981}, "sites": [["Y", "8h", 0.2063, 0.3965, 0], ["Zr", "2a", 0, 0, 0]], "relaxed_in": "r²SCAN", "starting_structure": "a calculated one from the Alexandria database"}, "values": {"sites": {"Y": {"Vzz_1e21_V_per_m2": 3.93, "asymmetry": 0.45}, "Zr": {"Vzz_1e21_V_per_m2": -1.2, "asymmetry": 0.24, "Vzz_axis": "at right angles to c", "isotope": "91Zr", "quadrupole_coupling_size_MHz": 5.11, "highest_NQR_line_MHz": 1.51}}}, "ground_state": {"method": "r²SCAN", "program": "dft", "energy_above_hull_meV_per_atom": 136, "magnetic_order": "ferromagnetic"}, "notes_on_the_results": {"notes": ["At Y, a coarser mesh of k-points may change the gradient by up to a quarter, or by 0.04 × 10²¹ V/m² where it is small.", "The gradients are those of the magnetic state, whose order, uneven filling of the orbitals or slight distortion can give a site a gradient or an asymmetry that the structure's symmetry forbids. Where it makes a site's atoms differ, the largest is given. Vzz runs from +1.58 to +3.93 at Y. An NQR line leaves out the hyperfine field of that order, which would split it.", "The remaining notes are on the crystal's structure and ground state.", "DFT often gives a metal weak moments that the real one lacks, so this one's may not be real.", "Relaxing the crystal in its magnetic order failed or led to another order, so its structure is not its own minimum.", "A distortion to a lower symmetry strains the crystal by up to 1.2% and shifts atoms by up to 0.05 Å, which is averaged out in the structure that is given."]}, "run_times": {"this_property": ["r²SCAN single point with electric field gradients (20 atoms, 320 k-points, spin-polarised): 7.0 min on 16 vCPUs (Intel Xeon).", "r²SCAN single point with electric field gradients on a coarser k-mesh as a check (20 atoms, 160 k-points, spin-polarised): 2.0 min on 16 vCPUs (Intel Xeon).", "Together these used 2.4 vCPU-hours."]}}